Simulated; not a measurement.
{"formula": "Ni5Ga2Si", "space_group": "I4/mmm", "property": "orbital make-up of the electronic states", "method": {"name": "r²SCAN, with Löwdin's projections of the states", "program": "our DFT code", "known_error": "In our tests on 61 crystals, our DFT code and VASP agreed within 0.05 eV on a centre and 1 point on a share nine times in ten, but another choice of orbitals often changes a share by 10 to 60% of itself, and typically moves a centre by 0.1 eV, or by 0.3 for an early metal's d and 0.7 for a metal's p."}, "notes": ["Our DFT code projects the states on free atoms' orbitals, made orthogonal by Löwdin's method, and our own script averages over energy, so counts and shares are approximate.", "A shell's centre is the mean energy of the middle 80% of its filled states, over all its element's atoms, and its marks are the means around their 10% and 90% points. Its count includes its share of the bonds, so a formally empty shell has one too.", "Energies are from the Fermi level, and states are counted down to −12 eV, or −17 for Ga 4s, Ga 4p and Si 3p. A shell may have gaps between its marks, so its centre is a mean and needn't be a level. Weight in a distant band can pull a mark far out, and the centre too.", "Densities of states are of both spins, and are converged to about 5%, except beside narrow peaks and in dips. Those at the Fermi level are averaged over about 0.1 eV, so beside a steep edge they take in its tail.", "The rest of the states lies in shells that aren't named, such as most elements' outer s, or in no orbital, as between the atoms. Most metals' empty p shells aren't projected on, so their neighbours' counts and shares take in part of that weight."], "values": {"filled_shells": {"Ni 3d": {"electrons_per_atom": 8.9, "centre_eV": -2.17, "lower_mark_eV": -4.1, "upper_mark_eV": -0.7}, "Ga 4s": {"electrons_per_atom": 1.0, "centre_eV": -8.08, "lower_mark_eV": -11.7, "upper_mark_eV": -3.8}, "Ga 4p": {"electrons_per_atom": 2.5, "centre_eV": -5.0, "lower_mark_eV": -9.9, "upper_mark_eV": -1.4}, "Si 3p": {"electrons_per_atom": 3.0, "centre_eV": -4.98, "lower_mark_eV": -7.2, "upper_mark_eV": -2.3}}, "states_at_the_fermi_level_per_eV_per_atom": 0.42, "mean_states_per_eV_per_atom_in_ranges_from_the_fermi_level": {"−1.5 to 0 eV": 1.21, "−0.3 to 0 eV": 0.41, "0 to 0.3 eV": 0.5, "0 to 1.5 eV": 0.36}, "shares_at_the_fermi_level_percent": {"Ni 3d": 69, "Ga 4p": 13, "Si 3p": 7, "Ga 4s": 2, "the rest": 9}, "states_at_the_fermi_level_per_eV_per_atom_of_its_element": {"Ni 3d": 0.46, "Ga 4s": 0.026, "Ga 4p": 0.22, "Si 3p": 0.24}}, "structure": {"cell": {"a": 3.637, "c": 13.535}, "sites": [["Ni", "2a", 0, 0, 0], ["Ni", "8g", 0, 0.5, 0.1212], ["Ga", "4e", 0, 0, 0.2442], ["Si", "2b", 0, 0, 0.5]], "relaxed_in": "r²SCAN", "starting_structure": "a calculated one from the Alexandria database"}, "ground_state": {"method": "r²SCAN", "program": "our DFT code", "energy_above_hull_meV_per_atom": 88, "magnetic_order": "none"}, "notes_on_the_results": {"notes": ["Within 1.5 eV of the Fermi level the density of states, per eV and atom and averaged over about 0.1 eV, is highest (2.35) at the lower end of that range. Within 1.5 eV of the Fermi level it is lowest (0.26) at +1.40 eV."]}, "run_times": {"this_property": ["Our DFT code, r²SCAN single point with density of states (8 atoms, 10×10×10 k-mesh, 19×19×19 k-mesh for the density of states): 21 s on 16 vCPUs (AMD EPYC)."]}}